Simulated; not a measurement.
{"formula": "Mg3Ir3Zn2B", "space_group": "P-62m", "property": "electric field gradients and quadrupole couplings", "method": {"name": "r²SCAN", "program": "dft", "known_error": "These runs use's own PAW data, which differ from the ground state's."}, "notes": ["The gradients are for atoms at rest. Vzz is the tensor's principal value of largest size. A coupling is the size of eQVzz/h, for the isotope's tabulated quadrupole moment Q (Stone, IAEA, INDC(NDS)-0833, 2021).", "Spin–orbit coupling is left out, which can move the gradients at and beside Ir. In our tests it moved some heavy elements' by next to nothing, and Bi's in Bi₂Se₃ by over half."], "caution": "Some of these results are doubtful; see the notes after them.", "structure": {"cell": {"a": 6.891, "c": 2.986}, "sites": [["Mg", "3f", 0.3813, 0, 0], ["Ir", "3g", 0.7557, 0, 0.5], ["Zn", "2d", "1/3", "2/3", 0.5], ["B", "1a", 0, 0, 0]], "relaxed_in": "r²SCAN", "starting_structure": "a calculated one from the Alexandria database"}, "values": {"sites": {"Mg": {"Vzz_1e21_V_per_m2": -0.58, "asymmetry": 0.2, "isotope": "25Mg", "quadrupole_coupling_size_MHz": 2.81, "highest_NQR_line_MHz": 0.835}, "Ir": {"Vzz_1e21_V_per_m2": 3.93, "asymmetry": 0.8, "Vzz_axis": "at right angles to c", "isotope": "191Ir", "quadrupole_coupling_size_MHz": 77.6, "highest_NQR_line_MHz": 42.7}, "Zn": {"Vzz_1e21_V_per_m2": 12.4, "asymmetry": 0.0, "isotope": "67Zn", "quadrupole_coupling_size_MHz": 36.4, "highest_NQR_line_MHz": 10.9}, "B": {"Vzz_1e21_V_per_m2": -0.19, "asymmetry": 0.0, "isotope": "11B", "quadrupole_coupling_size_MHz": 0.188, "highest_NQR_line_MHz": 0.094}}}, "ground_state": {"method": "r²SCAN", "program": "dft", "energy_above_hull_meV_per_atom": 29, "magnetic_order": "none"}, "notes_on_the_results": {"notes": ["By Löwdin's projections in the DFT code, Ir's d orbitals hold 8.35 electrons, and dxy + dx²−y² − (dxz + dyz)/2 − dz² is −0.27, with z along the axis of Vzz. These counts move charge from anions to cations, so they compare only between sites with like neighbours, and to about 0.03 electron. A positive imbalance makes Vzz more positive, but uneven p orbitals, which aren't counted, often outweigh it.", "The gradient at Ir is less sure than the known error says.", "At Mg, Zn and B, a coarser mesh of k-points may change the gradient by up to a quarter, or by 0.04 × 10²¹ V/m² where it is small."]}, "run_times": {"this_property": ["r²SCAN single point with electric field gradients (9 atoms, 3,888 k-points): 56 s on 4 vCPUs (Intel Xeon).", "r²SCAN single point with electric field gradients on a coarser k-mesh as a check (9 atoms, 1,701 k-points): 29 s on 4 vCPUs (Intel Xeon).", "r²SCAN single point (9 atoms, 833 k-points): 28 s on 4 vCPUs (AMD EPYC).", "Together these used 7.5 vCPU-minutes."]}}